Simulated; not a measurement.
{"formula": "C8H8CuN6O4", "space_group": "P2_1/c", "property": "orbital make-up of the electronic states", "method": {"name": "r²SCAN+rVV10, with Löwdin's projections of the states", "program": "our DFT code", "known_error": "In our tests on 61 crystals, our DFT code and VASP agreed within 0.05 eV on a centre and 1 point on a share nine times in ten, but another choice of orbitals often changes a share by 10 to 60% of itself, and typically moves a centre by 0.1 eV, or by 0.3 for an early metal's d and 0.7 for a metal's p."}, "notes": ["Our DFT code projects the states on free atoms' orbitals, made orthogonal by Löwdin's method, and our own script averages over energy, so counts and shares are approximate.", "A shell's centre is the mean energy of the middle 80% of its filled states, over all its element's atoms, and its marks are the means around their 10% and 90% points. Its count includes its share of the bonds, so a formally empty shell has one too.", "Energies are from the valence-band top, and states are counted down to −12 eV. A shell may have gaps between its marks, so its centre is a mean and needn't be a level. Weight in a distant band can pull a mark far out, and the centre too.", "The shares of the highest filled and the lowest empty state are means over any states that are degenerate with them. Those within 0.3 eV can differ, since a flatter band nearby can outweigh that state.", "The rest of the states lies in shells that aren't named, such as most elements' outer s, or in no orbital, as between the atoms. Most metals' empty p shells aren't projected on, so their neighbours' counts and shares take in part of that weight.", "The remaining notes are on the crystal's structure and ground state.", "Without a U, the gap in r²SCAN+rVV10 of a compound with moments on an open d shell can be several times too narrow.", "r²SCAN+rVV10 can choose the wrong magnetic order, or give one to a crystal that really has none."], "caution": "Some of these results are doubtful; see the notes after them.", "structure": {"cell": {"a": 11.605, "b": 6.434, "c": 7.395, "beta": 106.19}, "sites": [["Cu", "2a", 0, 0, 0], ["C", "4e", 0.17, 0.0381, 0.8003], ["C", "4e", 0.2283, 0.0453, 0.6579], ["C", "4e", 0.2332, 0.5144, 0.494], ["C", "4e", 0.4211, 0.5672, 0.7159], ["O", "4e", 0.0116, 0.6507, 0.8774], ["O", "4e", 0.351, 0.5345, 0.5242], ["N", "4e", 0.054, 0.0836, 0.7744], ["N", "4e", 0.1725, 0.5289, 0.6145], ["N", "4e", 0.2784, 0.0432, 0.5423], ["H", "4e", 0.2164, 0.5488, 0.7531], ["H", "4e", 0.3945, 0.7116, 0.7703], ["H", "4e", 0.4088, 0.0628, 0.3033], ["H", "4e", 0.4865, 0.0759, 0.7891]], "relaxed_in": "r²SCAN+rVV10", "starting_structure": "a measured one from the Crystallography Open Database"}, "values": {"filled_shells": {"Cu 3d": {"electrons_per_atom": 9.3, "centre_eV": -2.74, "lower_mark_eV": -5.1, "upper_mark_eV": -1.4}, "C 2p": {"electrons_per_atom": 2.3, "centre_eV": -6.47, "lower_mark_eV": -10.3, "upper_mark_eV": -3.0}, "O 2p": {"electrons_per_atom": 4.2, "centre_eV": -5.42, "lower_mark_eV": -9.3, "upper_mark_eV": -1.4}, "N 2p": {"electrons_per_atom": 3.5, "centre_eV": -5.48, "lower_mark_eV": -9.3, "upper_mark_eV": -2.1}, "H 1s": {"electrons_per_atom": 0.6, "centre_eV": -7.04, "lower_mark_eV": -10.9, "upper_mark_eV": -4.1}}, "shares_within_0.3_eV_of_the_valence_band_top_percent": {"N 2p": 31, "O 2p": 28, "Cu 3d": 24, "C 2p": 4, "the rest": 14}, "shares_within_0.3_eV_of_the_conduction_band_bottom_percent": {"N 2p": 36, "Cu 3d": 25, "O 2p": 18, "C 2p": 12, "the rest": 9}, "shares_of_the_highest_filled_state_percent": {"N 2p": 31, "O 2p": 29, "Cu 3d": 23, "C 2p": 4, "the rest": 13}, "shares_of_the_lowest_empty_state_percent": {"N 2p": 45, "O 2p": 28, "C 2p": 22, "the rest": 5}, "other_spins_edge_below_the_valence_band_top_eV": 0.66, "other_spins_edge_above_the_conduction_band_bottom_eV": 0.1, "top_and_bottom_have_opposite_spins": false}, "ground_state": {"method": "r²SCAN+rVV10", "program": "our DFT code", "energy_above_hull_meV_per_atom": 421, "magnetic_order": "ferromagnetic", "kind_of_order_is_decided_in_this_method": false}, "notes_on_the_results": {"notes": ["What a shell has below the lowest energy that is counted, as in the 2s bands of N, O and F, is left out, so its count can be short. That limit may run through a band here, so the marks and centres of C 2p and H 1s may depend on it.", "The remaining notes are on the crystal's structure and ground state.", "Its volume ends 6% smaller than in the measured structure from which it began. The calculation leaves out thermal and zero-point expansion.", "The magnetic order is undecided, since the lowest states are too close to rank with confidence.", "The gap depends on the order: in r²SCAN+rVV10 and on the same k-points, another state, with opposed spins and no net moment, has a gap that is 0.10 eV wider."]}, "run_times": {"this_property": ["Our DFT code, r²SCAN+rVV10 single point with density of states (54 atoms, 48 k-points, 360-point k-mesh for the density of states, spin-polarised): 2.6 min on 16 vCPUs (AMD EPYC)."]}}